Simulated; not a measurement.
{"step": "SiH3N(CH3)2* → SiH2N(CH3)2* + H*", "covered_by": "Ni*, 9 in the cell, or 7.8 a nm²", "face": "NiSi(111)", "about": "Part of a network of reactions for the thermal atomic layer deposition of NiSi on itself. The slab was cut from the crystal at rev-vdW-DF2's lattice (a = 5.156, b = 3.364, c = 5.600 Å), and is 8.2 Å thick, with its lowest 57% of atoms held and Ni and Si outermost. In rev-vdW-DF2 it had the lowest surface energy, by only 1 to 3%, of 39 endings of 9 low-index faces that aren't polar, each in its smallest cell, at chemical potentials midway between those of the film's equilibria with its two neighbouring solids. In rev-vdW-DF2's tests of this slab with Cl, CO and an adatom, a finer k-mesh than the energies' moved an energy of adsorption by up to 0.01 eV (0.8%), a wider cell (where the site was the same) by 0.009 eV (0.7%), and more held layers by 0.03 eV (2.3%), where the percentages are of those energies' mean size.", "method": "Plane-wave PAW DFT in our DFT code. rev-vdW-DF2 made the structures and vibrations, from starts that learned potentials proposed, and r²SCAN+rVV10, optB88-vdW and RPBE are single points on those structures. optB88-vdW is close kin to rev-vdW-DF2, so their agreement shows little. RPBE has no dispersion, so it binds large fragments too weakly, to the slab and to each other. A star marks what is adsorbed. Energies are electronic, with no zero-point energy unless they say so. PET-MAD ran with D3 dispersion. The slab is Ni42Si48, with its lowest 51 atoms held, in a cell of 1.16 nm² by 27.5 Å, with a dipole correction. Its k-mesh is 2×2 shifted for structures and 3×3 shifted for energies, which are extrapolated from a Gaussian smearing of 0.2 eV. Each energy had a search for lower electronic states. rev-vdW-DF2's also tested for a magnet, and the other methods have spin only where it found one. But r²SCAN+rVV10, which favours magnets, was tried with spin on this layer in any case. In a bond or a structure the slab's atoms are marked (s) and the layer's (l), and z is from the slab's highest atom under the layer alone. Atoms count as bonded within 1.22 times the sum of their covalent radii plus 0.1 Å, and hollows of different stacking aren't told apart. Wavenumbers are with the slab held still, so by the reduced mass the stretch of a bond to one of its atoms is too low, by up to about half where that atom is much the lighter. The layer is held still too, so the stretch of a heavy atom's bond to one of its light atoms can be several times too low. The layer serves as the surface. Its atoms stay near their places in the lowest arrangement found in which all touch the slab, and none of the slab's moves by over about 1.8 Å. Each energy is taken against that layer alone. Whatever the equation names is added to the whole layer. Whether such a layer would form, or last at a process's temperature, isn't tested here. Each reactant and product is at its lowest found, in a cell of its own with the whole layer.", "the_layer_alone_in_rev-vdW-DF2": {"copies_by_their_bonds": {"Ni to 1 Ni and 3 Si": 6, "Ni to 2 Ni and 3 Si": 3}, "contacts_of_bonding_length_between_copies": {"Ni–Ni": 9}}, "search": "The learned potential PET-MAD began 18 scans and 40 guesses with the bonds half made, and refined the lowest. DFT tried 3 of its lowest paths, and a lower one may exist. Moves between sites are taken to be faster than the step.", "known_errors": ["Against 15 barriers of small molecules on Ru, Rh, Ir and NiAl, derived from measurements (three are those of functionals that match molecular beams, one of them RPBE), the mean absolute error was 0.41 eV (46% of the mean size) in rev-vdW-DF2, 0.50 (55%) in r²SCAN+rVV10, 0.35 (39%) in optB88-vdW and 0.16 (18%) in RPBE. On average rev-vdW-DF2 put the 7 from the gas 0.56 eV (77%) too low, the 5 splittings on the surface 0.29 eV (31%) too low and the 3 recombinations 0.28 eV (22%) too high. In rev-vdW-DF2, 29 differences between them of over 0.2 eV (0.87 on average) were 58% off, and 86% had the right sign. So rev-vdW-DF2 missed our pass mark (0.2 eV and 25%, with differences under 50% off and 85% right in sign). RPBE met it. Trends between faces are barely tested. No measured case had a halogen, a precursor or a large ligand, or was on Mo or a silicide.", "That check is of clean faces. Among spectators only two values were checked, water's binding among O on Ru and CO's barrier to burning among O on Rh (with 0.44 of a layer, against the measured 0.5), and the mean absolute error was 0.18 eV (20% of the mean size) in rev-vdW-DF2, 0.33 (37%) in r²SCAN+rVV10, 0.18 (21%) in optB88-vdW and 0.27 (30%) in RPBE. These are too few for a pass.", "A lower arrangement may exist. A fragment that is no step's reactant has seldom had such a start.", "Of 161 random states and tops on covered faces, a search twice as long from another seed found one lower by over 0.1 eV for 29 (18%), by 1.12 eV at most, and only a higher one for 25. It found one for 1 of the 2 that had none.", "In 14 random cases with no spin in the narrower cells, VASP's r²SCAN+rVV10 gave the saddles' heights over their two ends within 0.008 eV of this program's on average (1.0% of their mean size), and 0.04 eV at worst."], "outcome": "The top is a saddle that was converged on DFT's forces, with a negative curvature along its mode. DFT relaxations from its two sides gave the structures before and after it. Those could stop at 0.05 eV/Å, so either may be a shelf and no true minimum.", "top_above_the_reactants_eV": {"covered": {"rev-vdW-DF2": 0.02, "r²SCAN+rVV10": 0.01, "optB88-vdW": 0.03, "RPBE": 0.02, "range": "0.02 eV, of values near zero (0.02 eV without RPBE)"}}, "top_above_the_free_molecule_eV": {"covered": {"rev-vdW-DF2": -2.33, "r²SCAN+rVV10": -2.8, "optB88-vdW": -2.22, "RPBE": -1.14, "range": "1.66 eV, 78% of their mean size (0.58 eV without RPBE)", "signs": "agree"}, "clean": {"rev-vdW-DF2": -1.13, "r²SCAN+rVV10": -1.33, "optB88-vdW": -1.11, "RPBE": 0.03}}, "rise_of_the_top_from_the_clean_face_eV": {"rev-vdW-DF2": -1.2, "r²SCAN+rVV10": -1.47, "optB88-vdW": -1.11, "RPBE": -1.17, "range": "0.36 eV, 29% of their mean size (0.36 eV without RPBE)", "signs": "agree"}, "rates": {"about": "By transition-state theory, at kT/h over the highest in free energy of the top and the two sides, with no tunnelling, diffusion or count of equivalent paths. Where two fragments meet, a constant is per site, and is to be multiplied by both coverages. The adsorbate's atoms vibrate harmonically on a rigid slab, with imaginary modes and those under 50 cm⁻¹ raised to that, which understates the entropy of what is loosely bound. They leave out the layer's own vibrations and the entropy of its arrangements. The products apart have no energy here, so no rise to them is counted.", "°C": [200, 300, 400], "forward": {"rev-vdW-DF2_zero_point_change_to_the_top_eV": -0.04, "rev-vdW-DF2_prefactor_over_the_top_at_300_°C_per_s": "8.4e+12", "log10_rate_constant_per_s": {"rev-vdW-DF2": [13.0, 13.1, 13.1], "r²SCAN+rVV10": [13.0, 13.1, 13.1], "optB88-vdW": [13.0, 13.0, 13.1], "RPBE": [13.0, 13.1, 13.1], "range": [0.0, 0.1, 0.0], "range_without_RPBE": [0.0, 0.1, 0.0]}}, "from_the_gas": {"about": "Of an ideal gas that is trapped at every collision, and then either leaves or takes this step, on 15 sites a nm².", "collisions_per_site_and_s_at_10_Pa": [9300.0, 8500.0, 7800.0], "log10_chance_per_collision": {"rev-vdW-DF2": [0.0, 0.0, 0.0], "r²SCAN+rVV10": [0.0, 0.0, 0.0], "optB88-vdW": [0.0, 0.0, 0.0], "RPBE": [0.0, 0.0, 0.0], "range": [0.0, 0.0, 0.0], "range_without_RPBE": [0.0, 0.0, 0.0]}}}, "in_rev-vdW-DF2": {"apart": {"SiH3N(CH3)2*": "N to 1 Ni; Si to 2 Ni; H to 1 Ni (×2)", "H*": "H to 2 Ni"}, "along_the_path": {"before": {"eV_against_the_top_on_the_structures_mesh": -0.02, "parting_Si10–H11_Å": 1.72, "bonded": "N to 1 Ni; Si to 2 Ni; H to 1 Ni (×2)"}, "top": {"eV_against_the_top_on_the_structures_mesh": 0.0, "parting_Si10–H11_Å": 1.89, "bonded": "N to 1 Ni; Si to 2 Ni; H to 1 Ni (×2)"}, "after": {"eV_against_the_top_on_the_structures_mesh": -0.3, "parting_Si10–H11_Å": 2.69, "bonded": "N to 1 Ni; Si to 2 Ni; H to 2 Ni; H to 1 Ni"}}, "at_the_top": {"bonds_to_the_slab_Å": {"N5–Ni(l)": [2.13], "Si10–Ni(l)": [2.2, 2.28], "H11–Ni(l)": [1.54], "H12–Ni(l)": [1.59]}, "own_bonds_Å": {"C1–N5": 1.48, "N5–C6": 1.48, "N5–Si10": 1.84, "Si10–H11": 1.89, "Si10–H12": 1.7, "Si10–H13": 1.5}, "bader_charge_e": 0.04, "bader_charges_e": {"C1": 0.29, "N5": -1.33, "C6": 0.29, "Si10": 2.08}, "work_function_eV": {"the_layer_alone": 4.85, "with_it": 4.25}, "wavenumbers_cm-1": "360i 78 100 149 169 196 247 254 302 314 371 414 498 579 585 703 791 893 1012 1080 1088 1103 1139 1207 1384 1408 1419 1431 1438 1449 1584 1686 2111 2882 2893 2957 2971 2986 3022", "structure_Å": "C1 0.00 0.00 2.99; H2 -0.84 -0.71 3.01; H3 0.04 0.52 3.97; H4 -0.19 0.74 2.20; N5 1.27 -0.71 2.72; C6 1.53 -1.68 3.82; H7 0.70 -2.41 3.86; H8 1.59 -1.16 4.80; H9 2.47 -2.22 3.64; Si10 2.71 0.39 2.45; H11 2.48 2.20 1.97; H12 3.88 -0.85 2.33; H13 3.14 0.83 3.82; Ni(l) 1.33 -1.84 0.91; Ni(l) 2.85 1.67 0.57; Ni(l) 3.63 -0.69 0.76"}}, "notes": ["On the clean face, the saddle's mode hardly changes the reacting Si–H distance, so it's mainly another motion, such as a turn, a slide or an approach to the slab.", "The two faces' tops are bound in unlike ways, so their difference includes a change of path."], "doubts": ["Some of these results are doubtful; see the notes after them."], "notes_on_the_results": {"doubts": ["In rev-vdW-DF2 2 of 5 starts of SiH3N(CH3)2* didn't stay as they were. The lowest of those became SiHN(CH3)2* + 2 H*, 0.40 eV below the given state, which may be short-lived.", "On PET-MAD 93 of 112 starts of SiH3N(CH3)2* broke up, so it may split as it lands. Its state is only the lowest that stayed whole."]}, "run_times": ["a search for a fragment's layers with the learned potential PET-MAD (117 atoms): 2,787 s on 16 vCPUs (AMD EPYC).", "anneals by molecular dynamics, and relaxations with a learned potential, and not DFT (99 atoms): 106 s on one shared H100.", "relaxations with a learned potential, and not DFT (99 atoms): 1 s on one shared H100.", "rev-vdW-DF2 relaxation of a slab in our DFT code, 5 runs (99 atoms): 80 to 193 s each on 16 vCPUs (AMD EPYC, Intel Xeon).", "rev-vdW-DF2 single point on a slab in our DFT code, with a search for lower electronic states, 4 runs (99 to 112 atoms): 62 to 470 s each on 16 vCPUs (AMD EPYC, Intel Xeon).", "a search for a fragment's poses with the learned potential PET-MAD (112 atoms): 1,397 s on 16 vCPUs (Intel Xeon).", "a search for a step's saddles with the learned potential PET-MAD (112 atoms): 1,031 s on 16 vCPUs (Intel Xeon).", "rev-vdW-DF2 search for a saddle and its ends in our DFT code, with the learned potential PET-MAD choosing the steps (112 atoms): 2,518 s on 16 vCPUs (Intel Xeon).", "r²SCAN+rVV10 single point on a slab in our DFT code, with a search for lower electronic states, 3 runs (99 to 112 atoms): 187 to 416 s each on 16 vCPUs (AMD EPYC).", "optB88-vdW single point on a slab in our DFT code, with a search for lower electronic states, 2 runs (99 to 112 atoms): 49 to 56 s each on 16 vCPUs (AMD EPYC).", "RPBE single point on a slab in our DFT code, with a search for lower electronic states, 2 runs (99 to 112 atoms): 40 to 134 s each on 16 vCPUs (AMD EPYC, Intel Xeon).", "r²SCAN+rVV10 single point on a slab in our DFT code, with a search for lower electronic states (112 atoms): 507 s on 32 vCPUs (Intel Xeon).", "rev-vdW-DF2 force constants of an adsorbate by finite differences in our DFT code, 3 runs (112 atoms): 650 to 1,201 s each on 16 vCPUs (AMD EPYC, Intel Xeon)."]}